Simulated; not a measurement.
{"formula": "BiPaS4", "space_group": "P2/m", "property": "spin–orbit splittings at the band edges", "method": {"name": "r²SCAN with spin–orbit coupling", "program": "dft", "known_error": "In our tests on 11 semiconductors with no atom heavier than tellurium, r²SCAN's split-off energies were typically 5% under the measured ones (in Carrier and Wei, arXiv:cond-mat/0403409), while its gaps are usually too narrow, and its spin splittings have had only one test against measurement (Sakano et al., arXiv:1205.3005)."}, "notes": ["The bands, and so the gap, were made self-consistent with spin–orbit coupling, with no atom moved.", "The crystal has an inversion, which with time reversal keeps every level twofold, so no band's spins are split.", "Coordinates of k are in the reciprocal axes of the conventional cell.", "The remaining notes are on the crystal's structure and ground state.", "Few compounds of Pa have been made, so a missing competing phase is likelier than usual.", "Without spin–orbit coupling, the gap in r²SCAN+rVV10 of a compound of Pb, Bi or Po can be far wider than the real one, as it is in PbTe and Bi₂Te₃.", "With spin–orbit coupling a gap in r²SCAN+rVV10 is usually too narrow, so it needn't be nearer the real one than the gap without."], "values": {"r²SCAN_gap_without_the_coupling_eV": 1.76, "r²SCAN_gap_with_the_coupling_eV": 1.58, "valence_top_at": "zone-boundary point k = (0.5, 0.5, 0)", "conduction_bottom_at": "zone-boundary point k = (0, 0.5, 0.5)", "valence_spin_splitting_meV": 0, "valence_spin_splitting_coefficient_α_eV_Å": 0, "conduction_spin_splitting_meV": 0, "conduction_spin_splitting_coefficient_α_eV_Å": 0}, "structure": {"cell": {"a": 5.822, "b": 4.054, "c": 6.949, "beta": 90.07}, "sites": [["Bi", "1a", 0, 0, 0], ["Pa", "1f", 0, 0.5, 0.5], ["S", "2m", 0.2422, 0, 0.3504], ["S", "2n", 0.2482, 0.5, 0.8127]], "relaxed_in": "r²SCAN+rVV10", "starting_structure": "a calculated one from the Open Quantum Materials Database"}, "ground_state": {"method": "r²SCAN+rVV10", "program": "dft", "energy_above_hull_meV_per_atom": 38, "magnetic_order": "none"}, "notes_on_the_results": {"notes": ["Without the coupling, the conduction edge at the zone-boundary point k = (0, 0.5, 0.5) has three levels within 400 meV. With it, the second pair of levels there lies 324 meV higher than the first, and the third 581 meV higher. The closest fit to one threefold level has a split-off energy of 354 meV. That doesn't count as a value, since they may be unrelated f levels of Pa.", "Without the coupling, the valence edge isn't a threefold level that lies clear of the other bands, so it gets no split-off energy."]}, "run_times": {"this_property": ["r²SCAN single point, 2 runs (6 atoms): 7 s (60 k-points) and 15 s (224 k-points) on 4 vCPUs (Intel Xeon).", "r²SCAN single point with band energies, 3 runs (6 atoms, 60 k-points): from 7 s (bands at 8 k-points) to 12 s (bands at 131 k-points) on 4 vCPUs (Intel Xeon), summing to 29 s.", "r²SCAN+SOC single point with band energies (6 atoms, 60 k-points, with a search for the band edges over many further k-points): 7 s on 16 vCPUs (Intel Xeon).", "Together these used 5.3 vCPU-minutes."]}}